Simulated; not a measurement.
{"formula": "Tl2GaPaF8", "space_group": "I-4m2", "property": "band gap", "method": {"name": "HSE06, without phonons or spin–orbit coupling, but for the values that name the coupling", "program": "dft", "known_error": "In our three tests on gaps that end in an empty f level, HSE06 without spin–orbit coupling lay 0 to 1.1 eV above the measured optical gap."}, "notes": ["The change that spin–orbit coupling makes to the gap is from HSE06 made self-consistent with it.", "In our tests on five halides of Tl or Pb, HSE06's gap with the coupling was 0.4 to 1.0 eV narrower than the measured one.", "Coordinates of k are in the reciprocal axes of the conventional cell.", "The remaining notes are on the crystal's structure and ground state.", "Few compounds of Pa have been made, so a missing competing phase is likelier than usual."], "structure": {"cell": {"a": 6.147, "c": 11.82}, "sites": [["Tl", "2a", 0, 0, 0], ["Tl", "2c", 0, 0.5, 0.25], ["Ga", "2b", 0, 0, 0.5], ["Pa", "2d", 0, 0.5, 0.75], ["F", "16j", 0.2052, 0.2888, 0.6415]], "relaxed_in": "r²SCAN", "starting_structure": "a calculated one from the Alexandria database"}, "values": {"band_gap_eV": 4.33, "gap_type": "indirect", "valence_top_at": "zone-boundary point k = (0.5, 0.5, 0)", "conduction_bottom_at": "zone-boundary point k = (0, 0, 1)", "least_direct_gap_eV": 4.4, "least_direct_gap_at": "zone-boundary point k = (0.5, 0.5, 0)", "band_gap_with_spin_orbit_eV": 4.13, "least_direct_gap_with_spin_orbit_eV": 4.19}, "ground_state": {"method": "r²SCAN", "program": "dft", "energy_above_hull_meV_per_atom": 109, "band_gap_eV": 3.31, "band_gap_with_spin_orbit_eV": 3.06, "magnetic_order": "none"}, "run_times": {"this_property": ["HSE06 single point with band energies (12 atoms, 3×3×3 k-mesh, bands at 4 k-points): 53 s on 16 vCPUs (Intel Xeon).", "HSE06 single point (12 atoms, 16 k-points): 14 s on 16 vCPUs (Intel Xeon).", "HSE06+SOC single point (12 atoms, 16 k-points): 92 s on 16 vCPUs (Intel Xeon).", "Together these used 42 vCPU-minutes."]}}